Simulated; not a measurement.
{"series": "the reactions of one O vacancy (at O134, a vacancy of O) in a stack of amorphous Al₂O₃ on amorphous InGa₃Zn₂O₈, by the reagent", "what_changes": "the reagent", "about": "These values are gathered from the members' own records, and the series may have further members that aren't given here. A pair of members is compared in the methods that have both. The methods disagree on it if two put it in opposite orders, each by more than any stated margin, and it's otherwise too close to tell if one is within that margin. Signs are counted likewise. A percentage is null where the mean size is within the margin. Agreement between methods doesn't show that they're right.", "quantities": [{"quantity": "the barrier from the start, in eV", "methods_and_checks": [{"for": ["H that leaves", "a proton that strips its H"], "about": "Plane-wave PAW DFT, with waves that fade out about a cutoff of 510 eV and end at 561, the one k-point (¼, ¼, ¼) and 0.01 eV of Gaussian smearing. A learned potential proposed each route, and r²SCAN and HSE06 each relaxed its ends and its elastic band, unless a member's note says otherwise. The other hybrids are single points on HSE06's path, and the other functionals on r²SCAN's. Each member has its own lowest route, so the partner atoms can differ, as well as what the series changes. A route has a start and an end. Each is this route's own local minimum, with the reactants or the products side by side, and their lowest form can lie well under it. Against 10 measured activation energies of H₂'s reaction with dangling bonds and of the H's loss, with zero-point terms, HSE06 was 0.35 eV off on average (16% of their size). That missed our marks, but beat predicting no change between like cases. The others' mean misses were: HISS 0.36 eV (17%), r²SCAN 0.39 eV (18%). At the Si and Ge of a channel, its barriers counted from H₂ in the gas were on average 0.33 eV too low (21%), and its energies to free an H atom 0.48 eV too high (18%). Some of the measured barriers count from H₂ dissolved in the oxide, which could move that first error by 0.1 eV (6%) either way. Those are all in Si, SiGe, SiC or SiO₂, and no other material's, passivant's or step's energy was checked."}, {"for": ["H₂"], "about": "Plane-wave PAW DFT, with waves that fade out about a cutoff of 510 eV and end at 561, the one k-point (¼, ¼, ¼) and 0.01 eV of Gaussian smearing. A learned potential proposed each route, and r²SCAN and HSE06 each relaxed its ends and its elastic band, unless a member's note says otherwise. The other hybrids are single points on HSE06's path, and the other functionals on r²SCAN's. Each member has its own lowest route, so the partner atoms can differ, as well as what the series changes. A route has a start and an end. Each is this route's own local minimum, with the reactants or the products side by side, and their lowest form can lie well under it. A site alone was relaxed once from the clean stack's structure, with no search for lower forms. Against 10 measured activation energies of H₂'s reaction with dangling bonds and of the H's loss, with zero-point terms, HSE06 was 0.35 eV off on average (16% of their size). That missed our marks, but beat predicting no change between like cases. The others' mean misses were: HISS 0.36 eV (17%), r²SCAN 0.39 eV (18%). At the Si and Ge of a channel, its barriers counted from H₂ in the gas were on average 0.33 eV too low (21%), and its energies to free an H atom 0.48 eV too high (18%). Some of the measured barriers count from H₂ dissolved in the oxide, which could move that first error by 0.1 eV (6%) either way. Those are all in Si, SiGe, SiC or SiO₂, and no other material's, passivant's or step's energy was checked."}], "members": [{"member": "H that leaves", "note": "The step is H in the O vacancy → the vacancy + H on a nearby anion, in a cell of charge +1.", "HSE06": 2.58, "HISS": 2.94, "r²SCAN": 2.6}, {"member": "H₂", "note": "The step is the O vacancy + H₂ → 2 H on its cations. In r²SCAN another route's start, with the reactants placed otherwise, lies 0.74 eV under this one's, so the barrier from there is that much higher.", "HSE06": 0.37, "HISS": 0.37, "r²SCAN": 0.28, "r²SCAN+rVV10": 0.29, "RPBE": 0.34}, {"member": "a proton that strips its H", "note": "The step is H in the O vacancy + H on a nearby anion → the vacancy + H₂, in a cell of charge +2. The two paths differ in whether Al172–O229 and Al150–O236 change, so some of the functionals' spread may come from that.", "HSE06": 0.86, "HISS": 0.94, "r²SCAN": 0.77}], "agreement": {"margin": 0.05, "all methods": {"on_each_member's_sign": {"agree": 3, "disagree": 0}, "on_each_pair's_order": {"agree": 3, "disagree": 0}}, "HISS against HSE06": {"on_each_member's_sign": {"agree": 3, "disagree": 0}, "on_each_pair's_order": {"agree": 3, "disagree": 0}, "mean_difference": 0.147, "mean_absolute_difference_as_percent_of_the_mean_size": 11.5, "mean_absolute_difference_in_changes_between_members_as_percent_of_their_mean_size": 16.3}, "r²SCAN against HSE06": {"on_each_member's_sign": {"agree": 3, "disagree": 0}, "on_each_pair's_order": {"agree": 3, "disagree": 0}, "mean_difference": -0.0533, "mean_absolute_difference_as_percent_of_the_mean_size": 5.2, "mean_absolute_difference_in_changes_between_members_as_percent_of_their_mean_size": 5.0}}}, {"quantity": "the reverse barrier, in eV", "methods_and_checks": [{"for": ["H that leaves", "a proton that strips its H"], "about": "Plane-wave PAW DFT, with waves that fade out about a cutoff of 510 eV and end at 561, the one k-point (¼, ¼, ¼) and 0.01 eV of Gaussian smearing. A learned potential proposed each route, and r²SCAN and HSE06 each relaxed its ends and its elastic band, unless a member's note says otherwise. The other hybrids are single points on HSE06's path, and the other functionals on r²SCAN's. Each member has its own lowest route, so the partner atoms can differ, as well as what the series changes. A route has a start and an end. Each is this route's own local minimum, with the reactants or the products side by side, and their lowest form can lie well under it. Against 10 measured activation energies of H₂'s reaction with dangling bonds and of the H's loss, with zero-point terms, HSE06 was 0.35 eV off on average (16% of their size). That missed our marks, but beat predicting no change between like cases. The others' mean misses were: HISS 0.36 eV (17%), r²SCAN 0.39 eV (18%). At the Si and Ge of a channel, its barriers counted from H₂ in the gas were on average 0.33 eV too low (21%), and its energies to free an H atom 0.48 eV too high (18%). Some of the measured barriers count from H₂ dissolved in the oxide, which could move that first error by 0.1 eV (6%) either way. Those are all in Si, SiGe, SiC or SiO₂, and no other material's, passivant's or step's energy was checked."}, {"for": ["H₂"], "about": "Plane-wave PAW DFT, with waves that fade out about a cutoff of 510 eV and end at 561, the one k-point (¼, ¼, ¼) and 0.01 eV of Gaussian smearing. A learned potential proposed each route, and r²SCAN and HSE06 each relaxed its ends and its elastic band, unless a member's note says otherwise. The other hybrids are single points on HSE06's path, and the other functionals on r²SCAN's. Each member has its own lowest route, so the partner atoms can differ, as well as what the series changes. A route has a start and an end. Each is this route's own local minimum, with the reactants or the products side by side, and their lowest form can lie well under it. A site alone was relaxed once from the clean stack's structure, with no search for lower forms. Against 10 measured activation energies of H₂'s reaction with dangling bonds and of the H's loss, with zero-point terms, HSE06 was 0.35 eV off on average (16% of their size). That missed our marks, but beat predicting no change between like cases. The others' mean misses were: HISS 0.36 eV (17%), r²SCAN 0.39 eV (18%). At the Si and Ge of a channel, its barriers counted from H₂ in the gas were on average 0.33 eV too low (21%), and its energies to free an H atom 0.48 eV too high (18%). Some of the measured barriers count from H₂ dissolved in the oxide, which could move that first error by 0.1 eV (6%) either way. Those are all in Si, SiGe, SiC or SiO₂, and no other material's, passivant's or step's energy was checked."}], "members": [{"member": "H that leaves", "note": "The step is H in the O vacancy → the vacancy + H on a nearby anion, in a cell of charge +1.", "HSE06": 0.26, "HISS": 0.33, "r²SCAN": 0.17}, {"member": "H₂", "note": "The step is the O vacancy + H₂ → 2 H on its cations. In r²SCAN another route's start, with the reactants placed otherwise, lies 0.74 eV under this one's, so the barrier from there is that much higher.", "HSE06": 2.13, "HISS": 2.37, "r²SCAN": 2.12, "r²SCAN+rVV10": 2.1, "RPBE": 1.93}, {"member": "a proton that strips its H", "note": "The step is H in the O vacancy + H on a nearby anion → the vacancy + H₂, in a cell of charge +2. The two paths differ in whether Al172–O229 and Al150–O236 change, so some of the functionals' spread may come from that.", "HSE06": 0.54, "HISS": 0.75, "r²SCAN": 0.49}], "agreement": {"margin": 0.05, "all methods": {"on_each_member's_sign": {"agree": 3, "disagree": 0}, "on_each_pair's_order": {"agree": 3, "disagree": 0}}, "HISS against HSE06": {"on_each_member's_sign": {"agree": 3, "disagree": 0}, "on_each_pair's_order": {"agree": 3, "disagree": 0}, "mean_difference": 0.173, "mean_absolute_difference_as_percent_of_the_mean_size": 17.7, "mean_absolute_difference_in_changes_between_members_as_percent_of_their_mean_size": 9.1}, "r²SCAN against HSE06": {"on_each_member's_sign": {"agree": 3, "disagree": 0}, "on_each_pair's_order": {"agree": 3, "disagree": 0}, "mean_difference": -0.05, "mean_absolute_difference_as_percent_of_the_mean_size": 5.1, "mean_absolute_difference_in_changes_between_members_as_percent_of_their_mean_size": 4.3}}}, {"quantity": "the reaction energy, in eV", "methods_and_checks": [{"for": ["H that leaves", "a proton that strips its H"], "about": "Plane-wave PAW DFT, with waves that fade out about a cutoff of 510 eV and end at 561, the one k-point (¼, ¼, ¼) and 0.01 eV of Gaussian smearing. A learned potential proposed each route, and r²SCAN and HSE06 each relaxed its ends and its elastic band, unless a member's note says otherwise. The other hybrids are single points on HSE06's path, and the other functionals on r²SCAN's. Each member has its own lowest route, so the partner atoms can differ, as well as what the series changes. A route has a start and an end. Each is this route's own local minimum, with the reactants or the products side by side, and their lowest form can lie well under it. Against 10 measured activation energies of H₂'s reaction with dangling bonds and of the H's loss, with zero-point terms, HSE06 was 0.35 eV off on average (16% of their size). That missed our marks, but beat predicting no change between like cases. The others' mean misses were: HISS 0.36 eV (17%), r²SCAN 0.39 eV (18%). At the Si and Ge of a channel, its barriers counted from H₂ in the gas were on average 0.33 eV too low (21%), and its energies to free an H atom 0.48 eV too high (18%). Some of the measured barriers count from H₂ dissolved in the oxide, which could move that first error by 0.1 eV (6%) either way. Those are all in Si, SiGe, SiC or SiO₂, and no other material's, passivant's or step's energy was checked."}, {"for": ["H₂"], "about": "Plane-wave PAW DFT, with waves that fade out about a cutoff of 510 eV and end at 561, the one k-point (¼, ¼, ¼) and 0.01 eV of Gaussian smearing. A learned potential proposed each route, and r²SCAN and HSE06 each relaxed its ends and its elastic band, unless a member's note says otherwise. The other hybrids are single points on HSE06's path, and the other functionals on r²SCAN's. Each member has its own lowest route, so the partner atoms can differ, as well as what the series changes. A route has a start and an end. Each is this route's own local minimum, with the reactants or the products side by side, and their lowest form can lie well under it. A site alone was relaxed once from the clean stack's structure, with no search for lower forms. Against 10 measured activation energies of H₂'s reaction with dangling bonds and of the H's loss, with zero-point terms, HSE06 was 0.35 eV off on average (16% of their size). That missed our marks, but beat predicting no change between like cases. The others' mean misses were: HISS 0.36 eV (17%), r²SCAN 0.39 eV (18%). At the Si and Ge of a channel, its barriers counted from H₂ in the gas were on average 0.33 eV too low (21%), and its energies to free an H atom 0.48 eV too high (18%). Some of the measured barriers count from H₂ dissolved in the oxide, which could move that first error by 0.1 eV (6%) either way. Those are all in Si, SiGe, SiC or SiO₂, and no other material's, passivant's or step's energy was checked."}], "members": [{"member": "H that leaves", "note": "The step is H in the O vacancy → the vacancy + H on a nearby anion, in a cell of charge +1.", "HSE06": 2.33, "HISS": 2.61, "r²SCAN": 2.43}, {"member": "H₂", "note": "The step is the O vacancy + H₂ → 2 H on its cations. In r²SCAN another route's start, with the reactants placed otherwise, lies 0.74 eV under this one's, so the barrier from there is that much higher.", "HSE06": -1.76, "HISS": -2.0, "r²SCAN": -1.85, "r²SCAN+rVV10": -1.81, "RPBE": -1.59}, {"member": "a proton that strips its H", "note": "The step is H in the O vacancy + H on a nearby anion → the vacancy + H₂, in a cell of charge +2. The two paths differ in whether Al172–O229 and Al150–O236 change, so some of the functionals' spread may come from that.", "HSE06": 0.31, "HISS": 0.18, "r²SCAN": 0.28}], "agreement": {"margin": 0.05, "all methods": {"on_each_member's_sign": {"agree": 3, "disagree": 0}, "on_each_pair's_order": {"agree": 3, "disagree": 0}}, "HISS against HSE06": {"on_each_member's_sign": {"agree": 3, "disagree": 0}, "on_each_pair's_order": {"agree": 3, "disagree": 0}, "mean_difference": -0.03, "mean_absolute_difference_as_percent_of_the_mean_size": 14.8, "mean_absolute_difference_in_changes_between_members_as_percent_of_their_mean_size": 12.7}, "r²SCAN against HSE06": {"on_each_member's_sign": {"agree": 3, "disagree": 0}, "on_each_pair's_order": {"agree": 3, "disagree": 0}, "mean_difference": -0.00667, "mean_absolute_difference_as_percent_of_the_mean_size": 5.0, "mean_absolute_difference_in_changes_between_members_as_percent_of_their_mean_size": 4.6}}}]}